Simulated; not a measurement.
{"material": "amorphous Fe₇₅.₈B₂₂Nb₂Ag₀.₂", "nominal_atomic_percent": {"Ag": 0.2, "B": 22.0, "Fe": 75.8, "Nb": 2.0}, "how_its_cells_were_made": "The learned potential PET-OMat-S 1.0 cooled 4 melts of about 99 atoms (starting temperature 2300 to 2700 K) at 63 to 73 K/ps, with its pressure corrected to DFT's, to 45% of their starting temperature, and then to 300 K in a few ps. VASP, in r²SCAN at one k-point, with collinear spin from a ferromagnetic start, then relaxed each glass's atoms and volume at 0 K. So fast a quench leaves more disorder than a real glass has, and the composition may really crystallise or unmix.", "cell": "Number 4 of 4. One cell's values scatter about the glass's.", "atoms_in_the_cell": {"Ag": 1, "B": 21, "Fe": 74, "Nb": 2}, "structure": {"method": "A learned potential's quench, relaxed in r²SCAN by VASP.", "cubic_cell_side_angstrom": 10.128, "positions_angstrom": {"Ag": [[7.72, 0.8, 6.37]], "B": [[8.05, 6.05, 1.41], [0.04, 3.75, 0.64], [8.11, 4.2, 7.96], [0.86, 0.63, 1.6], [5.85, 9.99, 9.78], [5.64, 4.32, 4.75], [2.43, 4.05, 2.21], [6.0, 7.84, 6.53], [1.99, 8.68, 5.62], [8.87, 9.99, 4.5], [8.9, 4.86, 6.55], [0.76, 4.67, 2.0], [2.85, 1.14, 9.06], [4.22, 0.57, 3.92], [7.96, 1.94, 2.4], [9.88, 10.1, 0.34], [5.22, 3.5, 3.2], [1.89, 4.1, 8.09], [3.2, 7.67, 8.44], [4.7, 10.12, 1.01], [0.55, 0.96, 6.11]], "Fe": [[9.51, 6.13, 2.95], [8.11, 8.4, 7.53], [7.07, 7.52, 2.7], [3.9, 6.26, 10.08], [5.28, 9.19, 2.85], [5.34, 7.21, 8.39], [6.15, 5.75, 0.56], [7.38, 5.77, 4.84], [3.18, 5.68, 7.85], [9.4, 4.27, 4.61], [7.11, 3.06, 3.83], [8.19, 4.48, 10.0], [0.97, 4.84, 6.44], [9.44, 2.74, 6.64], [3.22, 2.57, 3.54], [10.09, 3.65, 8.73], [9.1, 0.23, 2.35], [1.06, 1.93, 9.85], [9.83, 0.7, 8.21], [5.11, 1.73, 9.77], [5.86, 8.19, 0.51], [6.52, 5.15, 2.74], [5.13, 1.64, 2.36], [1.41, 7.31, 7.12], [9.17, 1.85, 4.31], [1.07, 7.34, 4.33], [7.47, 8.43, 5.18], [5.31, 9.72, 5.39], [5.69, 2.19, 7.35], [0.91, 8.46, 1.9], [1.93, 4.6, 0.07], [2.92, 6.4, 5.38], [3.96, 9.42, 9.19], [5.97, 9.68, 7.8], [7.8, 6.98, 9.48], [8.97, 1.98, 0.58], [10.02, 6.03, 0.58], [3.86, 8.32, 6.64], [1.24, 2.56, 5.0], [7.37, 6.13, 7.26], [2.74, 0.57, 5.36], [3.37, 8.39, 1.24], [10.04, 8.42, 9.09], [3.47, 3.16, 8.87], [10.0, 9.13, 6.07], [8.69, 8.22, 1.14], [1.75, 7.2, 9.75], [4.67, 6.74, 2.25], [5.26, 2.04, 4.99], [2.86, 0.26, 2.42], [1.57, 4.72, 4.03], [1.66, 2.12, 7.41], [6.89, 0.39, 1.33], [3.95, 5.03, 3.68], [2.19, 6.29, 2.1], [0.88, 0.02, 3.95], [9.4, 6.74, 5.76], [7.03, 0.49, 3.79], [3.0, 2.09, 1.0], [9.17, 8.28, 3.65], [4.35, 4.15, 1.29], [3.9, 0.92, 7.34], [6.62, 3.08, 1.09], [9.72, 6.07, 8.23], [5.16, 5.73, 6.27], [8.8, 3.96, 2.25], [1.81, 9.81, 0.02], [7.92, 9.85, 9.49], [7.65, 2.23, 8.75], [7.13, 3.67, 6.15], [3.16, 8.49, 3.86], [0.8, 2.54, 2.46], [5.34, 7.28, 4.52], [1.88, 9.64, 7.63]], "Nb": [[3.49, 3.6, 6.11], [5.73, 4.41, 8.61]]}}, "density": {"method": "The volume that VASP's r²SCAN gave after the learned potential's quench.", "known_error": "Against 31 measured amorphous metals it was 3% high on average, and its root-mean-square error in a change was 9%.", "g_per_cm3": 7.44}}